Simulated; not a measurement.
{"formula": "TmVO3", "space_group": "Pnma", "property": "magnetic ground state among collinear orders", "method": {"name": "r²SCAN+U (U = 1 eV on V)", "program": "our DFT code", "known_error": "On oxides and halides with a U in our tests, it told rightly whether a magnet has a net moment or is an antiferromagnet in 158 of 184, missed measured ordered moments by 0.3 μB on average, and gave an order to 10 of 11 that really have none. Its competing phases and elements may have used one too. Put on one zero, their energies agreed within 0.13 meV per atom in nine of ten, but about one magnetic run in fifty ended in another state."}, "notes": ["The moments are spins alone, and a site's is that within a sphere whose radius is about 0.4 of its atom's shortest bond.", "Tm is calculated as trivalent, with its 4f electrons held in the core, so their moment and levels are left out. Its PAW file is pslibrary's, regenerated with an added f projector that was set by agreement with VASP.", "Tm's empty 4f level may really lie below the conduction band, and narrow the gap.", "In our tests on oxides, the gap in r²SCAN with a U missed measured ones by 0.5 eV on average, and was about as often too wide as too narrow."], "caution": "Some of these results are doubtful; see the notes after them.", "structure": {"cell": {"a": 5.566, "b": 7.488, "c": 5.223}, "sites": [["Tm", "4c", 0.0742, 0.25, 0.4745], ["V", "4a", 0, 0, 0], ["O", "4c", 0.4556, 0.25, 0.6237], ["O", "8d", 0.1991, 0.5622, 0.6826]], "relaxed_in": "r²SCAN+U (U = 1 eV on V)", "starting_structure": "a calculated one from the Materials Project"}, "values": {"magnetic_order_without_4f_moments": "antiferromagnetic", "kind_of_order_is_decided_in_this_method": true, "net_moment_without_4f_moments_μB_per_formula_unit": 0.0, "site_moments_without_4f_moments_μB": {"V": [1.46, -1.46]}, "list_of_orders": [{"order": "the ground state's order (spins opposed in all of the V–V pairs at 3.74 Å, all at 3.82 Å and none at 5.23 Å)", "energy_meV_per_magnetic_atom": -25}, {"order": "spins opposed in half of the V–V pairs at 3.74 Å, all at 3.82 Å and none at 5.23 Å", "energy_meV_per_magnetic_atom": -22}, {"order": "spins opposed in none of the V–V pairs at 3.74 Å, all at 3.82 Å and none at 5.23 Å", "energy_meV_per_magnetic_atom": -21}, {"order": "spins opposed in all of the V–V pairs at 3.74 Å, half at 3.82 Å and all at 5.23 Å", "energy_meV_per_magnetic_atom": -17.5}, {"order": "parallel spins", "energy_meV_per_magnetic_atom": 0}]}, "ground_state": {"method": "r²SCAN+U", "program": "our DFT code", "energy_above_hull_meV_per_atom": 0}, "notes_on_the_results": {"notes": ["By their coarse meshes of k-points, the list's energies can be several meV off.", "Spins are opposed in all of the V–V pairs at 3.74 Å and in all at 3.82 Å. The spins form alternating (110) layers, 2.2 Å apart. The pairs that O bridges at over 140° are V–O–V at 3.82 Å (142°), all opposed.", "This is the lowest state found from 18 collinear starts. The list's distances and energies, per V, are from rougher runs with fewer k-points, on the structure relaxed from parallel spins. With the two compared states relaxed and with the full k-points, this state lies 26 meV per V below parallel spins. The list leaves out further states, from −17.1 up.", "The electrons with a U may settle in several states, and this is the lowest that a search found in this cell."]}}